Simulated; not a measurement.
{"formula": "SrPt3Rh4O12", "space_group": "Im-3", "property": "band gap", "method": {"name": "HSE06, without phonons or spin–orbit coupling", "program": "dft", "known_error": "In our tests HSE06 and r²SCAN disagreed on which magnets are half-metals, as on Co₂MnSi and Co₂FeSi, and we have no test of one spin's gap against measurement."}, "notes": ["HSE06 exaggerates a metal's splitting of the spins, and can make a half-metal of one that really has no such gap, or no moments.", "The calculation keeps the crystal's symmetry, so it could miss a gap that needs orbitals or charges to order, or atoms to pair.", "Spin–orbit coupling, which is left out, can open a gap in a partly filled 4d or 5d shell.", "The remaining notes are on the crystal's structure and ground state.", "Without a U, r²SCAN can turn an insulating oxide or halide with moments into a metal.", "r²SCAN can give a metal moments that are too large, or that the real one lacks, and can choose the wrong order."], "values": {"band_gap_eV": 0.0, "gap_of_one_spin_eV": 0.37, "sizes_of_the_largest_moments_within_atomic_spheres_μB": {"Pt": 0.34}}, "structure": {"cell": {"a": 7.598}, "sites": [["Sr", "2a", 0, 0, 0], ["Pt", "6b", 0, 0.5, 0.5], ["Rh", "8c", 0.25, 0.25, 0.25], ["O", "24g", 0, 0.1736, 0.3096]], "relaxed_in": "r²SCAN", "starting_structure": "a calculated one from the Alexandria database"}, "ground_state": {"method": "r²SCAN", "program": "dft", "energy_above_hull_meV_per_atom": 41, "band_gap_eV": 0.0, "band_gap_with_spin_orbit_eV": 0.0, "magnetic_order": "ferromagnetic"}, "notes_on_the_results": {"notes": ["It is a half-metal in HSE06: the minority spin has a gap of 0.37 eV, with the Fermi level about 0.2 eV above the gap's lower edge.", "In r²SCAN it isn't a half-metal."]}, "run_times": {"this_property": ["HSE06 single point with band energies, 2 runs (20 atoms, 4×4×4 k-mesh, bands at 5 k-points, spin-polarised): 65 s to 4.0 min each on 16 vCPUs.", "PBEsol+U single point, 2 runs (20 atoms, 3×3×3 k-mesh, spin-polarised): 13 to 14 s each on 4 vCPUs (Intel Xeon).", "PBEsol+U search for the lowest filling of the orbitals (20 atoms, 3×3×3 k-mesh, spin-polarised, light settings): 28 s on 4 vCPUs (Intel Xeon).", "Together these used 85 vCPU-minutes."]}}